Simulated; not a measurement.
{"formula": "MoAl12", "space_group": "Im-3", "property": "lattice thermal conductivity", "of": {"temperature_K": 600}, "method": {"name": "the phonons' Boltzmann equation with three-phonon, four-phonon and isotope scattering but none by electrons, and wave-like tunnelling between branches, on forces from r²SCAN", "program": "The DFT code, phono3py 4.13 and FourPhonon 1.3, with our own scripts for the force constants", "known_error": "In our test on six metals, against the lattice's part in published calculations that have the electrons' scattering, three came within 15% and three were about 2 to 4 times too high, and four carbides and nitrides that we checked for their high values were 4 to 9 times too high."}, "notes": ["The conductivity is a mean over directions, for the perfect lattice as it is at 0 K, whether or not that survives to this temperature.", "The force constants were fitted to the forces in 60 randomly displaced supercells, without the long-range forces of Born charges, which need a gap.", "In r²SCAN the crystal has no gap, or one of under 0.1 eV. Heat that electrons carry, which is most of a good metal's, is left out, and so is their scattering of phonons. In our test, InAs, InSb and black phosphorus, whose calculated gaps are under 0.1 eV, came within 13% of their measured conductivities. Cu, TiC and θ-TaN came within 15% of the lattice's part in published calculations that have that scattering, but W was 4 times as high. Al was about 2 to 3.5 times as high as published even without it. TiN, HfN, TaC and NbC, which were checked for their high values, were 4 to 9 times as high as published lattice parts.", "The strongest bonds set the cubic forces' share, which says little of a loosely held atom.", "The carriers' medians are weighted by the heat that each mode carries, and that of the free path needn't be the product of the other two. These medians follow whichever modes still carry the heat, so more scattering can raise them.", "Branches are counted from the lowest at each wavevector.", "The phonons' mesh has 729 wavevectors, and a listed mode's share of the heat is that of all its equivalent wavevectors together. The modes nearest Γ also stand for the longer waves that the mesh misses, so their shares, and those of the lowest frequencies, depend on the mesh.", "Tunnelling between branches is in the conductivity, and is left out of the shares of the heat and of the medians. Tunnelling isn't calculated again for any figure in grains, with one isotope or without four-phonon scattering.", "The grains' walls are taken to scatter every phonon.", "The heat capacity and the diffusivity too are the vibrations' alone.", "The supercells' electrons are smeared by 0.2 eV, which weakens any anomaly that comes from the Fermi surface.", "Wavevectors q are in the reciprocal axes of the conventional cell."], "values": {"conductivity_W_per_m_K": 2.8, "isotopically_pure_conductivity_W_per_m_K": 2.8, "conductivity_in_100_nm_grains_W_per_m_K": 2.5, "lattice_thermal_diffusivity_mm2_per_s": 1.2, "isochoric_heat_capacity_MJ_per_m3_K": 2.44, "heat_carriers": {"median_free_path_nm": 8.0, "median_speed_km_per_s": 3.7, "median_lifetime_ps": 1.9, "percent_of_heat_capacity_that_carries_half_the_heat": 1.1}, "frequency_below_which_heat_is_carried_cm-1": {"50%": 92, "90%": 253}, "percent_of_heat_by_frequency_cm-1": {"0 to 50": 15, "50 to 100": 40, "100 to 150": 18, "150 to 200": 7, "200 to 250": 10, "250 to 300": 8, "over 300": 2}, "percent_of_heat_by_branch": {"1": 18, "2": 23, "3": 28, "4": 2, "5": 1, "6": 1, "7 to 39": 26}, "modes_that_carry_the_most_heat": [{"branch": 3, "at": "q = (1/9, 1/9, 0)", "equivalent_wavevectors": 12, "frequency_cm-1": 51, "speed_km_per_s": 7.1, "lifetime_ps": 8.1, "percent_of_heat": 10.4}, {"branch": 2, "at": "q = (1/9, 1/9, 0)", "equivalent_wavevectors": 12, "frequency_cm-1": 32, "speed_km_per_s": 4.4, "lifetime_ps": 14, "percent_of_heat": 7.1}, {"branch": 3, "at": "q = (2/9, 1/9, 1/9)", "equivalent_wavevectors": 24, "frequency_cm-1": 86, "speed_km_per_s": 6.6, "lifetime_ps": 3.3, "percent_of_heat": 5.3}, {"branch": 1, "at": "q = (1/9, 1/9, 0)", "equivalent_wavevectors": 12, "frequency_cm-1": 30, "speed_km_per_s": 4.2, "lifetime_ps": 11, "percent_of_heat": 4.7}, {"branch": 2, "at": "q = (2/9, 1/9, 1/9)", "equivalent_wavevectors": 24, "frequency_cm-1": 52, "speed_km_per_s": 4.0, "lifetime_ps": 4.7, "percent_of_heat": 2.8}, {"branch": 1, "at": "q = (2/9, 1/9, 1/9)", "equivalent_wavevectors": 24, "frequency_cm-1": 51, "speed_km_per_s": 3.9, "lifetime_ps": 4.2, "percent_of_heat": 2.4}, {"branch": 3, "at": "q = (2/9, 2/9, 0)", "equivalent_wavevectors": 12, "frequency_cm-1": 98, "speed_km_per_s": 6.4, "lifetime_ps": 2.7, "percent_of_heat": 1.9}, {"branch": 3, "at": "q = (2/9, 0, 0)", "equivalent_wavevectors": 6, "frequency_cm-1": 70, "speed_km_per_s": 6.8, "lifetime_ps": 3.7, "percent_of_heat": 1.8}], "heat_capacity_weighted_anharmonic_linewidth_percent_of_frequency": 3.1, "cubic_forces_at_classical_thermal_displacements_percent_of_harmonic": 26, "four_phonon_percent_of_heat_carrying_phonons_scattering": 12, "tunnelling_percent_of_conductivity": 20}, "structure": {"cell": {"a": 7.536}, "sites": [["Mo", "2a", 0, 0, 0], ["Al", "24g", 0, 0.1867, 0.3073]], "relaxed_in": "r²SCAN", "starting_structure": "a calculated one from the Materials Project"}, "ground_state": {"method": "r²SCAN", "program": "dft", "energy_above_hull_meV_per_atom": 15, "magnetic_order": "none"}, "notes_on_the_results": {"notes": ["The conductivity would be 13% higher without four-phonon scattering, and 1% higher in the relaxation-time approximation.", "Our own correction for the longest sound waves, which phono3py's mesh samples poorly, gives 10% of the conductivity.", "A separate calculation of its harmonic spectrum, by frozen waves, found no imaginary mode at its own wavevectors."]}, "run_times": {"this_property": ["Drawing of randomly displaced supercells: 1 s on 4 vCPUs (Intel Xeon).", "r²SCAN single point, 64 runs: from 10 s (39 atoms, 36 k-points) to 2.3 min (65 atoms, 72 k-points) on 16 vCPUs, summing to 26 min.", "phono3py and FourPhonon, phonon Boltzmann transport with three-phonon scattering and randomly sampled four-phonon processes, after a fit of force constants to given forces (13 atoms, 729 three-phonon q-points): 2.0 min on 16 vCPUs (AMD EPYC).", "Together these used 7.4 vCPU-hours."]}}